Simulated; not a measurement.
{"formula": "Ca3SF3", "space_group": "R-3", "property": "phonon spectrum", "method": {"name": "harmonic phonons by finite displacements in r²SCAN", "program": "The DFT code for the forces and phonopy 4.13 for the interpolation, with our own scripts for the force constants and sums", "known_error": "In our tests of r²SCAN on insulators without moments, the highest optical frequency at Γ, without any longitudinal shift, was typically 1.3% from the measured one (91 crystals) and the entropy at 298 K 1.2% (62), with nine in ten within about 6 and 4%, but one soft polar mode was 30% too low."}, "notes": ["The force constants are from frozen waves at 4 distinct wavevectors, on a superlattice that is at least 13 Å across.", "The LO–TO splitting is from Born charges and ε∞ found by perturbation theory with r²SCAN.", "The optical frequencies at Γ are without the shift of the longitudinal modes.", "The sums over the modes are given whether or not the crystal survives to each temperature, and leave out anharmonicity and thermal expansion.", "An instability between the calculated wavevectors could be missed, as could a weak one to a uniform strain.", "The Debye temperature is that of a Debye spectrum with the same mean frequency, and can lie far from the usual one, which rests on the sound waves.", "The dispersion's lines are in the reciprocal axes of the conventional cell, and run from Γ up to the wave that doubles the primitive cell. A point with * is interpolated, which is least sure for the lowest branches, and can make a real mode imaginary. At ζ = 0 the longitudinal modes have their shift for that direction.", "Wavevectors q are in the reciprocal axes of the conventional cell.", "The remaining notes are on the crystal's structure and ground state.", "The gap in r²SCAN is typically 20 to 30% too narrow, by our tests."], "structure": {"cell": {"a": 6.733, "c": 19.457}, "sites": [["Ca", "18f", -0.0001, 0.3288, 0.4142], ["S", "6c", 0, 0, 0.1666], ["F", "18f", -0.0001, 0.3331, 0.6267]], "relaxed_in": "r²SCAN", "starting_structure": "a calculated one from the Alexandria database"}, "values": {"has_imaginary_modes": false, "highest_frequency_cm-1": 414, "optical_frequencies_at_gamma_cm-1": [131, 131, 160, 161, 164, 164, 164, 164, 187, 191, 192, 192, 197, 197, 208, 220, 220, 228, 228, 235, 235, 240, 246, 259, 263, 263, 266, 266, 272, 273, 276, 276, 302, 306, 314, 314, 323, 323, 323], "highest_longitudinal_frequency_at_gamma_cm-1": 409, "frequencies_at_zone_boundary_cm-1": {"q = (0, 0, 3/2)": [93, 93, 98, 98, 137, 144, 156, 159, 159, 161, 161, 175, 180, 180, 184, 195, 197, 197, 220, 229, 229, 236, 236, 243, 243, 245, 257, 257, 257, 271, 271, 272, 272, 292, 293, 308, 316, 316, 318, 318, 331, 414], "q = (1/2, 0, 1/2)": [93, 97, 104, 114, 120, 134, 142, 145, 160, 165, 171, 175, 182, 182, 188, 192, 202, 202, 204, 214, 223, 233, 239, 245, 248, 252, 253, 258, 265, 265, 276, 279, 285, 287, 290, 301, 304, 313, 326, 327, 348, 359], "q = (0, 1/2, 1)": [102, 104, 115, 120, 125, 133, 139, 142, 152, 157, 162, 165, 182, 186, 189, 198, 203, 208, 217, 221, 228, 230, 235, 240, 241, 246, 246, 247, 258, 267, 272, 276, 281, 285, 288, 301, 313, 325, 333, 336, 342, 356]}, "dispersion_cm-1": {"(ζ, 0, 0)": {"ζ = 0": [0, 0, 0, 130, 130, 160, 161, 164, 164, 164, 166, 187, 191, 192, 192, 197, 199, 208, 220, 223, 229, 229, 235, 240, 246, 253, 259, 263, 266, 266, 272, 273, 276, 276, 302, 306, 311, 314, 323, 323, 324, 365], "ζ = 3/4*": [75, 81, 120, 124, 129, 137, 141, 144, 153, 167, 174, 174, 180, 181, 186, 192, 199, 206, 215, 218, 224, 230, 235, 237, 240, 250, 255, 260, 264, 267, 271, 278, 284, 288, 291, 303, 315, 317, 322, 331, 339, 379], "ζ = 3/2": [102, 104, 115, 120, 125, 133, 139, 142, 152, 157, 162, 165, 182, 186, 189, 198, 203, 208, 217, 221, 228, 230, 235, 240, 241, 246, 246, 247, 258, 267, 272, 276, 281, 285, 288, 301, 313, 325, 333, 336, 342, 356]}, "(ζ, ζ, 0)": {"ζ = 0": [0, 0, 0, 130, 130, 160, 161, 164, 164, 164, 166, 187, 191, 192, 192, 197, 199, 208, 220, 223, 229, 229, 235, 240, 246, 253, 259, 263, 266, 266, 272, 273, 276, 276, 302, 306, 311, 314, 323, 323, 324, 365], "ζ = 1/3*": [97, 106, 109, 117, 120, 131, 138, 139, 152, 156, 166, 167, 183, 194, 197, 200, 202, 209, 214, 216, 222, 226, 237, 238, 243, 244, 249, 258, 260, 267, 272, 277, 283, 285, 293, 298, 308, 322, 329, 331, 348, 356], "ζ = 1/2": [102, 104, 115, 120, 125, 133, 139, 142, 152, 157, 162, 165, 182, 186, 189, 198, 203, 208, 217, 221, 228, 230, 235, 240, 241, 246, 246, 247, 258, 267, 272, 276, 281, 285, 288, 301, 313, 325, 333, 336, 342, 356]}, "(0, 0, ζ)": {"ζ = 0": [0, 0, 0, 130, 130, 160, 163, 164, 164, 164, 164, 187, 192, 192, 194, 197, 197, 208, 220, 220, 229, 229, 235, 235, 240, 246, 263, 263, 266, 266, 266, 272, 276, 276, 300, 306, 314, 314, 323, 323, 324, 409], "ζ = 3/4*": [51, 51, 82, 124, 124, 141, 158, 158, 164, 164, 171, 184, 184, 185, 191, 200, 200, 207, 222, 222, 230, 230, 235, 244, 245, 245, 249, 258, 258, 268, 268, 275, 275, 284, 299, 308, 316, 316, 320, 320, 328, 412], "ζ = 3/2": [93, 93, 98, 98, 137, 144, 156, 159, 159, 161, 161, 175, 180, 180, 184, 195, 197, 197, 220, 229, 229, 236, 236, 243, 243, 245, 257, 257, 257, 271, 271, 272, 272, 292, 293, 308, 316, 316, 318, 318, 331, 414]}}, "density_of_states": {"bin_width_cm-1": 25, "percent_of_modes": [0, 0, 1, 3, 6, 8, 10, 11, 11, 11, 13, 10, 8, 5, 2, 0, 0]}, "mean_frequency_cm-1": 223, "mean_frequency_by_element_cm-1": {"Ca": 198, "S": 231, "F": 245}, "debye_temperature_of_the_mean_frequency_K": 427, "widest_gap_cm-1": 0, "zero_point_energy_meV_per_atom": 41.4, "vibrational_free_energy_meV_per_atom": {"50 K": 41, "100 K": 39, "200 K": 27, "298 K": 5, "600 K": -105, "1000 K": -309}, "vibrational_entropy_J_per_K_mol_atoms": {"50 K": 1.2, "100 K": 6.2, "200 K": 17.4, "298 K": 26.0, "600 K": 42.5, "1000 K": 55.0}, "isochoric_heat_capacity_J_per_K_mol_atoms": {"50 K": 3.4, "100 K": 11.8, "200 K": 20.0, "298 K": 22.5, "600 K": 24.3, "1000 K": 24.7}, "isochoric_specific_heat_at_298_K_J_per_g_K": 0.753, "mean_on_site_force_constant_N_per_m": {"Ca": 104, "S": 109, "F": 73}, "rms_displacement_along_one_axis_at_298_K_Å": {"Ca": 0.09, "S": 0.086, "F": 0.104}, "rms_displacement_along_one_axis_at_0_K_Å": {"Ca": 0.05, "S": 0.051, "F": 0.064}, "rms_displacement_by_axis_at_298_K_Å": {"Ca": {"c": 0.088, "perpendicular to c": 0.091}, "S": {"c": 0.084, "perpendicular to c": 0.087}, "F": {"c": 0.097, "perpendicular to c": 0.108}}}, "ground_state": {"method": "r²SCAN", "program": "dft", "energy_above_hull_meV_per_atom": 69, "magnetic_order": "none"}, "notes_on_the_results": {"notes": ["The zone's boundary is listed only where a wave doubles the cell. The softest mode there has 67% of its kinetic energy on Ca and 33% on F, and moves the atoms mostly perpendicular to c.", "The spectrum has no gap wider than 6 cm⁻¹."]}, "run_times": {"this_property": ["r²SCAN single point (14 atoms, 128 k-points): 22 s on 4 vCPUs (Intel Xeon).", "r²SCAN single point, 63 runs: from 7 s (14 atoms, 128 k-points) to 64 s (28 atoms, 64 k-points) on 16 vCPUs, summing to 30 min.", "r²SCAN DFPT permittivity and Born charges with their ground state (14 atoms, 4×4×4 k-mesh, further k-points of its own for the field's response): 91 s on 16 vCPUs (Intel Xeon).", "phonopy, phonon spectrum and thermal properties from given force constants (14 atoms): 6 s on 4 vCPUs (AMD EPYC).", "phonopy, phonon density of states from given force constants (14 atoms): 4 s on 4 vCPUs (AMD EPYC).", "phonopy, phonon dispersion from given force constants (14 atoms): 1 s on 4 vCPUs (AMD EPYC).", "Together these used 8.4 vCPU-hours."]}}